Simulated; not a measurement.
{"formula": "BiVO4", "space_group": "I4_1/a", "property": "Bader charges", "method": {"name": "r²SCAN, with Bader's analysis of the density", "program": "our DFT code", "known_error": "In our tests on over 100 crystals, our DFT code's and VASP's mean charges of an element differed by 0.01 e in the median, and by about 0.3 e at most, in perchlorates, where our DFT code's match a calculation with all the electrons."}, "notes": ["A Bader charge is not an oxidation state: in a salt it's usually smaller, and in an alloy it also counts how the atoms share the space.", "Our own script averages the atoms' charges, and gives any maximum of the density on a bond between two like atoms of a non-metal or metalloid to those atoms.", "The values leave out spin–orbit coupling.", "The remaining notes are on the crystal's structure and ground state.", "With spin–orbit coupling a gap in r²SCAN is usually too narrow, so it needn't be nearer the real one than the gap without."], "values": {"mean_charges_e": {"Bi": 2.13, "V": 2.28, "O": -1.1}, "mean_basin_volumes_Å3": {"Bi": 16.2, "V": 7.1, "O": 13.2}}, "structure": {"origin_choice": 2, "cell": {"a": 5.121, "c": 11.621}, "sites": [["Bi", "4a", 0, 0.25, 0.125], ["V", "4b", 0, 0.25, 0.625], ["O", "16f", 0.1391, 0.0011, 0.7037]], "relaxed_in": "r²SCAN", "starting_structure": "a calculated one from the Materials Project"}, "ground_state": {"method": "r²SCAN", "program": "our DFT code", "energy_above_hull_meV_per_atom": 0, "magnetic_order": "none"}, "notes_on_the_results": {"notes": ["The remaining notes are on the crystal's structure and ground state.", "The crystal's relaxation began in space group C2/c with 12 atoms in the primitive cell, and ended within 0.03 Å of the higher symmetry of space group I4_1/a.", "Without spin–orbit coupling, a wide gap in r²SCAN of an oxide of Bi is typically within about 10% of the measured edge of absorption."]}, "run_times": {"this_property": ["Our DFT code, r²SCAN single point with Bader charges (12 atoms, 256 k-points): 8 s on 4 vCPUs (AMD EPYC)."]}}